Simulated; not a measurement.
{"formula": "LaC2AtO6", "space_group": "C2/c", "property": "electric field gradients and quadrupole couplings", "method": {"name": "r²SCAN", "program": "dft", "known_error": "In our tests on 74 crystals, 83 quadrupole couplings of various elements lay typically 10% from the measured ones, and within 25% four times in five, though small ones can be far off."}, "notes": ["The gradients are for atoms at rest. Vzz is the tensor's principal value of largest size. A coupling is the size of eQVzz/h, for the isotope's tabulated quadrupole moment Q (Stone, IAEA, INDC(NDS)-0833, 2021). A site's number counts its element's sites in the structure's order.", "Spin–orbit coupling is left out, which can move the gradients at and beside At. In our tests it moved some heavy elements' by next to nothing, and Bi's in Bi₂Se₃ by over half.", "We haven't compared a gradient at At with measurement, so the known error doesn't cover it.", "The remaining notes are on the crystal's structure and ground state.", "Nearly all the compounds of At from which the hull is built are copies of like elements' compounds, so a missing competing phase is likelier than usual.", "Spin–orbit coupling, left out unless a result names it, is strong in At. In our r²SCAN tests it raised four astatides' formation energies by 0.2 eV per At atom, lowered KAtF₄'s by as much, and narrowed the astatides' gaps by up to 0.9 eV.", "The gap in r²SCAN is typically 20 to 30% too narrow, by our tests.", "With spin–orbit coupling a gap in r²SCAN is usually too narrow, so it needn't be nearer the real one than the gap without."], "caution": "Some of these results are doubtful; see the notes after them.", "structure": {"cell": {"a": 9.696, "b": 9.48, "c": 7.992, "beta": 122.83}, "sites": [["La", "4e", 0, 0.075, 0.25], ["C", "8f", 0.2533, 0.141, 0.7748], ["At", "4e", 0, 0.603, 0.25], ["O", "8f", 0.1312, 0.0879, 0.6135], ["O", "8f", 0.1542, 0.2655, 0.2211], ["O", "8f", 0.2321, 0.4127, 0.0645]], "relaxed_in": "r²SCAN", "starting_structure": "a guess, made by putting other elements into another crystal's structure, with its cell estimated from like compounds, by learned potentials and a fit to DFT's volumes"}, "values": {"sites": {"La": {"Vzz_1e21_V_per_m2": -11.9, "asymmetry": 0.03, "Vzz_axis": "along c", "isotope": "139La", "quadrupole_coupling_size_MHz": 59.4, "highest_NQR_line_MHz": 12.7}, "C": {"Vzz_1e21_V_per_m2": 2.71, "asymmetry": 0.33}, "At": {"Vzz_1e21_V_per_m2": 466, "asymmetry": 0.0}, "O1": {"Vzz_1e21_V_per_m2": 12.0, "asymmetry": 0.58, "isotope": "17O", "quadrupole_coupling_size_MHz": 7.46, "highest_NQR_line_MHz": 2.11}, "O2": {"Vzz_1e21_V_per_m2": -12.1, "asymmetry": 0.94, "isotope": "17O", "quadrupole_coupling_size_MHz": 7.47, "highest_NQR_line_MHz": 2.0}, "O3": {"Vzz_1e21_V_per_m2": 12.1, "asymmetry": 0.37, "isotope": "17O", "quadrupole_coupling_size_MHz": 7.49, "highest_NQR_line_MHz": 2.19}}}, "ground_state": {"method": "r²SCAN", "program": "dft", "energy_above_hull_meV_per_atom": 43, "magnetic_order": "none"}, "notes_on_the_results": {"notes": ["Where the asymmetry is near 1, Vzz's sign and axis say little."]}, "run_times": {"this_property": ["r²SCAN single point with electric field gradients (20 atoms, 128 k-points): 8 s on 16 vCPUs (AMD EPYC)."]}}